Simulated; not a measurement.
{"material": "Ho on InGaP₂(001)", "family": "semiconductors under one contact", "design": {"semiconductor": "InGaP2", "face": "(001)", "contact": "Ho"}, "name": "Ho on InGaP₂(001)", "semiconductor": "InGaP2", "semiconductor_face": "(001)", "contact": "Ho", "contact_structure": "hcp", "contact_space_group": "P6_3/mmc", "spin": "none, so any magnetic order is left out", "terminating_element": null, "segregated_element": null, "method": "Periodic cells of alternating semiconductor and contact, each with two interfaces and its own orientation of the contact, which takes the strain. The learned potential PET-MAD chose each cell's endings and arrangement. Our DFT code then relaxed all but the semiconductor's middle in r²SCAN (PAW, 480 eV). A barrier joins r²SCAN's Fermi level to the bulk's HSE06 band edges through the electrostatic potential in that middle, with spin–orbit coupling in the valence edge. It and the interface energy are means of the cell's two interfaces. The interface energy is against the bulk semiconductor and the strained contact, whose strain energy is r²SCAN's, at the chemical potentials given, which are in the middle of any range that is left free, and against the pure element for any added atoms. What any stress in that crystal adds to their difference is taken out. The comparison with measurements doesn't test that strain energy. The interface energy with no reservoir has each cell at the potentials that favour it least, of those that the two crystals allow with the difference between the two mixed elements held as given. A relaxation has settled once its forces are under 0.12 eV/Å and the next step promises under 0.03 eV, or once they are under 0.35 eV/Å and two steps have gained under 0.03 eV.", "check_against_measurements": {"summary": "The calculated electron barriers were compared with 84 published values, for cleanly laid metals and a few silicides on 16 semiconductors, and their difference between two semiconductors under one contact was 0.42 eV off (root mean square), or 0.38 eV without two partly finished cases. Diamond, SiC, GaN and ZnO were then set aside, as their barriers had been 0.6 to 1.2 eV off in separate checks of changing the contact, and on the other eleven it was 0.30 eV off, against 0.58 eV for predicting none, with barriers that were 0.16 eV too low on average, and nearly 0.4 eV on ZnS, ZnTe and CdTe. The difference between two contacts on one III–V crystal was worse than predicting none, and so was that between two nitrides or other such compounds on Si or Ge. On Ge, counting a later comparison, six of the seven contacts that were calculated under 0.35 eV measure 0.49 to 0.60. The ordered alloys, InAs, GaSb, AlSb, AlP, BP, BAs, BeTe, CdSe, the polar faces of CdS, compound contacts on any of these but Si and Ge, hole barriers, interface energies and the effect of changing the face are unchecked.", "properties": {"electron barrier": {"bar": "missed, with an error in a change of 0.42 eV, against a bar of 0.40 and 1.50 for predicting no change, once two partly finished cases are counted", "least_change_taken_as_resolved": "0.45 eV"}}, "failed": {"a barrier's change between two contacts on one III–V crystal": "an error in a change of 0.22 eV, against a bar of 0.40 and 0.17 for predicting no change", "a barrier's change between two nitrides or other such compounds on Si or Ge": "an error in a change of 0.36 eV, against a bar of 0.40 and 0.26 for predicting no change"}}, "notes": ["the 4f electrons of Ho are held in the core, as for a trivalent atom", "every interface is clean and at 0 K; the search lets the outer 3 to 4 Å of each crystal mix, which for a reactive metal can take up most or all of the contact, as that may be only 11 Å thick", "the search is short and can miss the lowest arrangement, and the barriers have no image lowering or band bending", "the k-mesh is shifted to leave out the zone's centre, so states at a band's very edge aren't sampled; a negative barrier means that the Fermi level lies in the band, and its size is rough", "VASP supplied the band edges' small steps from the k-mesh to the true extrema, and the spin–orbit shift", "the learned potential was given Y in place of Ho", "the two mixed elements' chemical potentials differ as the energies of formation of InP and GaP do, or as nearly as the contact allows", "InGaP₂ is an ordered crystal, which stands for the alloy with equal parts"], "caution": "Some of these results are doubtful; see the notes after them.", "electron_barrier_eV": 0.27, "hole_barrier_eV": 1.46, "hse06_band_gap_eV": 1.73, "interface_energy_J_per_m2": -3.74, "interface_energy_with_no_reservoir_J_per_m2": -3.53, "values_are": "means over the cells", "cells_without_a_result": 0, "barrier_standard_error_eV": 0.14, "barrier_standard_error_is": "from the 0.14 eV by which such a contact's cells usually scatter", "chemical_potentials_against_the_elements_eV": {"In": -0.35, "Ga": -0.64, "P": -0.35, "Ho": 0.0}, "cells": [{"contact_face": "(10-10)", "contact_strains_percent": [-0.8, -3.4], "area_angstrom2": 96.1, "formula": "Ga24Ho43In24P55", "electron_barrier_eV": 0.27, "hole_barrier_eV": 1.46, "interface_energy_J_per_m2": -3.74, "depth_of_the_deepest_atom_whose_bonding_differs_from_the_bulks_angstrom": 4.0, "k_mesh": [4, 4, 1], "largest_force_eV_per_angstrom": 0.046, "relaxation_settled": true, "thickest_mixed_layer_angstrom": 6.7, "contact_atoms": 43, "contact_atoms_over_3.6_angstrom_from_the_semiconductors": 2, "structure_from_the_learned_potential": {"lattice_angstrom": [[4.002, 8.004, 0.0], [-8.004, 8.004, 0.0], [4.784, -3.487, 37.172]], "species": ["P", "Ho", "Ho", "P", "P", "Ho", "P", "Ho", "Ho", "Ho", "Ho", "Ho", "P", "In", "P", "Ho", "In", "In", "P", "In", "Ho", "In", "Ho", "In", "Ho", "Ho", "Ho", "P", "P", "P", "P", "P", "P", "Ga", "Ga", "Ga", "Ga", "Ga", "Ga", "P", "P", "P", "P", "P", "P", "In", "In", "In", "In", "In", "In", "P", "P", "P", "P", "P", "P", "Ga", "Ga", "Ga", "Ga", "Ga", "Ga", "P", "P", "P", "P", "P", "P", "In", "In", "In", "In", "In", "In", "P", "P", "P", "P", "P", "P", "Ga", "Ga", "Ga", "Ga", "Ga", "Ga", "P", "P", "P", "P", "P", "P", "In", "In", "In", "In", "In", "In", "P", "P", "P", "P", "P", "P", "Ho", "Ho", "Ho", "Ho", "Ga", "Ga", "Ho", "Ho", "Ga", "P", "P", "Ho", "Ga", "Ga", "P", "Ho", "Ho", "Ho", "P", "P", "Ho", "Ho", "Ga", "Ho", "Ho", "P", "Ho", "Ho", "Ho", "Ho", "Ho", "Ho", "Ho", "Ho", "Ho", "Ho", "Ho", "Ho", "Ho", "Ho", "Ho"], "cartesian_positions_angstrom": [[-0.755, 8.341, -15.89], [-3.333, 6.704, -15.608], [2.133, 9.09, -14.989], [-1.575, 4.083, -15.291], [-4.492, 9.318, -15.122], [-2.886, 12.586, -15.04], [-3.99, 15.067, -14.703], [1.438, 3.333, -15.106], [-0.26, 6.301, -13.9], [-2.007, 9.45, -13.535], [-5.688, 7.651, -13.219], [-3.449, 4.108, -12.984], [-2.87, 6.845, -12.747], [-0.084, 2.113, -12.62], [-2.158, 12.603, -12.396], [-4.787, 13.962, -12.202], [1.271, 8.631, -12.094], [-4.73, 10.797, -12.256], [0.684, 4.64, -11.949], [-1.015, 9.182, -10.495], [-1.358, 5.959, -10.469], [-7.051, 8.261, -10.5], [-3.924, 8.263, -10.271], [-2.298, 2.991, -10.119], [-2.025, 12.172, -9.685], [1.8, 3.85, -9.436], [1.923, 7.887, -8.996], [-4.08, 13.856, -8.708], [-0.101, 1.92, -8.56], [-3.871, 5.996, -8.651], [-4.027, 10.182, -8.426], [0.0, 10.053, -8.265], [0.1, 5.951, -8.232], [-3.932, 4.153, -7.073], [-4.016, 8.007, -7.178], [-4.009, 12.048, -6.991], [0.168, -0.058, -7.091], [-0.053, 3.961, -6.947], [-0.129, 7.985, -6.869], [-1.967, 12.05, -5.749], [-5.941, 7.991, -5.755], [-6.011, 11.987, -5.697], [2.05, 7.998, -5.769], [-2.019, 3.995, -5.704], [-2.116, 8.005, -5.706], [-2.001, 10.005, -4.164], [-6.003, 6.003, -4.164], [-6.003, 10.005, -4.164], [2.001, 6.003, -4.164], [-2.001, 2.001, -4.164], [-2.001, 6.003, -4.164], [0.0, 10.005, -2.616], [-4.002, 6.003, -2.616], [-4.002, 10.005, -2.616], [-4.002, 14.007, -2.616], [0.0, 2.001, -2.616], [0.0, 6.003, -2.616], [-4.002, 4.002, -1.308], [-4.002, 8.004, -1.308], [-4.002, 12.006, -1.308], [0.0, 0.0, -1.308], [0.0, 4.002, -1.308], [0.0, 8.004, -1.308], [-2.001, 12.006, 0.0], [-6.003, 8.004, 0.0], [-6.003, 12.006, 0.0], [2.001, 8.004, 0.0], [-2.001, 4.002, 0.0], [-2.001, 8.004, 0.0], [-2.001, 10.005, 1.549], [-6.003, 6.003, 1.549], [-6.003, 10.005, 1.549], [2.001, 6.003, 1.549], [-2.001, 2.001, 1.549], [-2.001, 6.003, 1.549], [0.0, 10.005, 3.098], [-4.002, 6.003, 3.098], [-4.002, 10.005, 3.098], [-4.002, 14.007, 3.098], [0.0, 2.001, 3.098], [0.0, 6.003, 3.098], [-4.002, 4.002, 4.406], [-4.002, 8.004, 4.406], [-4.002, 12.006, 4.406], [0.0, 0.0, 4.406], [0.0, 4.002, 4.406], [0.0, 8.004, 4.406], [-2.023, 11.981, 5.706], [-5.999, 8.088, 5.66], [-5.994, 11.948, 5.751], [2.011, 8.07, 5.775], [-1.988, 3.898, 5.753], [-2.013, 7.946, 5.73], [-2.151, 14.075, 7.092], [-2.123, 9.969, 7.214], [-1.946, 5.884, 7.245], [2.144, 6.014, 7.206], [-6.159, 9.959, 7.445], [1.977, 10.0, 7.495], [-4.08, 6.268, 8.756], [-0.176, 10.089, 8.862], [0.17, 6.093, 8.953], [-3.942, 14.092, 8.94], [-0.424, 2.444, 9.574], [-3.75, 9.908, 9.535], [-1.788, 7.939, 9.763], [-2.08, 12.097, 9.767], [-5.743, 11.798, 10.101], [-5.911, 8.078, 10.091], [-0.972, 4.618, 10.48], [-3.674, 5.273, 10.872], [0.998, 10.516, 11.44], [1.418, 6.91, 11.638], [-0.493, 0.98, 11.56], [-3.638, 12.634, 12.041], [-0.805, 8.475, 12.217], [-3.404, 9.689, 12.498], [-6.372, 10.025, 12.506], [0.274, 4.131, 12.608], [-4.382, 7.048, 12.574], [-1.851, 5.953, 13.022], [-1.271, 12.481, 13.43], [-7.038, 7.26, 13.532], [2.212, 7.332, 14.29], [-2.878, 3.513, 14.272], [-5.385, 12.467, 14.111], [-0.562, 2.105, 14.758], [-5.502, 9.63, 14.893], [-0.066, 8.929, 14.791], [-3.674, 7.24, 15.531], [-2.269, 13.566, 15.904], [-3.76, 3.982, 16.939], [-6.208, 8.249, 17.3], [-0.378, 5.51, 16.053], [-3.165, 10.707, 16.366], [3.019, 6.579, 16.732], [-3.909, 6.961, 19.361], [1.472, 3.452, 17.673], [-1.022, 8.207, 18.147], [-2.627, 13.163, 18.774], [2.476, 9.587, 18.482], [-1.602, 4.628, 20.325], [-3.908, 10.222, 19.738], [1.834, 6.247, 19.85], [-0.537, 10.737, 20.193], [-7.203, 7.869, 20.602]]}, "structure_relaxed_in_r2scan": {"lattice_angstrom": [[4.002, 8.004, 0.0], [-8.004, 8.004, 0.0], [4.661, -3.458, 36.715]], "species": ["P", "Ho", "Ho", "P", "P", "Ho", "P", "Ho", "Ho", "Ho", "Ho", "Ho", "P", "In", "P", "Ho", "In", "In", "P", "In", "Ho", "In", "Ho", "In", "Ho", "Ho", "Ho", "P", "P", "P", "P", "P", "P", "Ga", "Ga", "Ga", "Ga", "Ga", "Ga", "P", "P", "P", "P", "P", "P", "In", "In", "In", "In", "In", "In", "P", "P", "P", "P", "P", "P", "Ga", "Ga", "Ga", "Ga", "Ga", "Ga", "P", "P", "P", "P", "P", "P", "In", "In", "In", "In", "In", "In", "P", "P", "P", "P", "P", "P", "Ga", "Ga", "Ga", "Ga", "Ga", "Ga", "P", "P", "P", "P", "P", "P", "In", "In", "In", "In", "In", "In", "P", "P", "P", "P", "P", "P", "Ho", "Ho", "Ho", "Ho", "Ga", "Ga", "Ho", "Ho", "Ga", "P", "P", "Ho", "Ga", "Ga", "P", "Ho", "Ho", "Ho", "P", "P", "Ho", "Ho", "Ga", "Ho", "Ho", "P", "Ho", "Ho", "Ho", "Ho", "Ho", "Ho", "Ho", "Ho", "Ho", "Ho", "Ho", "Ho", "Ho", "Ho", "Ho"], "cartesian_positions_angstrom": [[-0.771, 8.388, -15.705], [-3.262, 6.6, -15.535], [2.231, 9.057, -14.888], [-1.543, 4.104, -15.138], [-4.508, 9.08, -15.098], [-2.694, 12.689, -15.018], [-3.918, 15.081, -14.642], [1.69, 3.266, -15.099], [-0.228, 6.35, -13.781], [-2.185, 9.557, -13.53], [-5.643, 7.571, -13.164], [-3.536, 4.147, -12.939], [-2.824, 6.874, -12.668], [-0.214, 2.636, -12.651], [-2.124, 12.753, -12.319], [-4.692, 13.946, -12.134], [1.408, 8.672, -12.026], [-4.698, 10.843, -12.115], [0.747, 4.912, -11.712], [-1.044, 9.136, -10.558], [-1.487, 5.943, -10.338], [-7.246, 8.54, -10.672], [-4.016, 8.317, -10.296], [-2.409, 2.956, -10.146], [-2.043, 12.118, -9.684], [1.857, 3.886, -9.37], [1.918, 7.906, -9.024], [-4.061, 13.85, -8.696], [-0.106, 1.903, -8.54], [-3.94, 6.056, -8.624], [-4.012, 10.159, -8.381], [-0.056, 10.033, -8.283], [0.125, 5.975, -8.198], [-3.962, 4.13, -7.099], [-4.02, 8.026, -7.144], [-4.003, 12.079, -6.987], [0.146, -0.089, -7.087], [-0.062, 3.978, -6.954], [-0.099, 8.003, -6.858], [-1.972, 12.042, -5.734], [-5.953, 7.99, -5.738], [-6.016, 11.986, -5.697], [2.054, 7.998, -5.741], [-2.04, 4.0, -5.707], [-2.102, 8.003, -5.697], [-2.001, 10.005, -4.164], [-6.003, 6.003, -4.164], [-6.003, 10.005, -4.164], [2.001, 6.003, -4.164], [-2.001, 2.001, -4.164], [-2.001, 6.003, -4.164], [0.0, 10.005, -2.616], [-4.002, 6.003, -2.616], [-4.002, 10.005, -2.616], [-4.002, 14.007, -2.616], [0.0, 2.001, -2.616], [0.0, 6.003, -2.616], [-4.002, 4.002, -1.308], [-4.002, 8.004, -1.308], [-4.002, 12.006, -1.308], [0.0, 0.0, -1.308], [0.0, 4.002, -1.308], [0.0, 8.004, -1.308], [-2.001, 12.006, 0.0], [-6.003, 8.004, 0.0], [-6.003, 12.006, 0.0], [2.001, 8.004, 0.0], [-2.001, 4.002, 0.0], [-2.001, 8.004, 0.0], [-2.001, 10.005, 1.549], [-6.003, 6.003, 1.549], [-6.003, 10.005, 1.549], [2.001, 6.003, 1.549], [-2.001, 2.001, 1.549], [-2.001, 6.003, 1.549], [0.0, 10.005, 3.098], [-4.002, 6.003, 3.098], [-4.002, 10.005, 3.098], [-4.002, 14.007, 3.098], [0.0, 2.001, 3.098], [0.0, 6.003, 3.098], [-4.002, 4.002, 4.406], [-4.002, 8.004, 4.406], [-4.002, 12.006, 4.406], [0.0, 0.0, 4.406], [0.0, 4.002, 4.406], [0.0, 8.004, 4.406], [-2.017, 11.978, 5.681], [-6.001, 8.084, 5.66], [-5.989, 11.956, 5.751], [2.017, 8.08, 5.775], [-1.988, 3.912, 5.75], [-2.011, 7.954, 5.718], [-2.116, 14.058, 7.103], [-2.125, 9.978, 7.219], [-1.928, 5.9, 7.26], [2.146, 6.024, 7.236], [-6.131, 9.967, 7.456], [2.0, 10.02, 7.531], [-4.073, 6.303, 8.738], [-0.176, 10.118, 8.855], [0.166, 6.145, 8.956], [-3.91, 14.056, 8.93], [-0.454, 2.503, 9.618], [-3.772, 9.926, 9.516], [-1.765, 7.981, 9.735], [-2.098, 12.08, 9.741], [-5.758, 11.815, 10.12], [-5.891, 8.098, 10.084], [-0.997, 4.719, 10.496], [-3.67, 5.31, 10.831], [1.014, 10.521, 11.39], [1.315, 6.957, 11.707], [-0.505, 0.882, 11.454], [-3.59, 12.584, 12.011], [-0.88, 8.53, 12.177], [-3.431, 9.73, 12.434], [-6.437, 10.06, 12.444], [0.27, 4.256, 12.579], [-4.446, 7.081, 12.523], [-1.921, 5.993, 13.01], [-1.247, 12.535, 13.37], [-7.138, 7.256, 13.439], [2.122, 7.316, 14.342], [-2.884, 3.457, 14.092], [-5.392, 12.481, 13.965], [-0.582, 2.095, 14.595], [-5.546, 9.667, 14.819], [-0.128, 9.034, 14.735], [-3.684, 7.415, 15.413], [-2.193, 13.611, 15.781], [-3.606, 4.21, 16.688], [-6.32, 8.224, 17.148], [-0.182, 5.634, 15.836], [-3.137, 10.772, 16.238], [3.12, 6.331, 16.588], [-3.993, 7.126, 19.183], [1.376, 3.353, 17.415], [-1.175, 8.004, 17.943], [-2.548, 13.148, 18.621], [2.293, 9.408, 18.058], [-1.714, 4.603, 19.861], [-3.905, 10.325, 19.534], [1.734, 6.234, 19.559], [-0.548, 10.638, 19.777], [-7.322, 7.791, 20.357]]}}], "notes_on_the_results": {"notes": ["in cell 1 the two interfaces together are rich in the semiconductor's anions, as the search could choose among a face's endings and add atoms; a real contact with fewer to draw on could have another barrier", "a thin film of so reactive a metal may not keep the strain whose energy is taken out of the interface energy, and that strain energy is worth about 0.04 J/m², or 1% of the interface energy", "in its cell the two crystals have mixed, so the interface isn't abrupt: the barrier there is that of the mixed layer found, and not of the contact's own crystal and face, and the interface energy includes the heat of that reaction, as far as this thin cell and short search let it go", "the search could add or remove atoms at the chemical potentials given, as if from a reservoir, and the interface energy includes what that gained; had the two crystals been their only source, with pure elements left over or the alloy's proportions shifted, the same cells would give −3.53 J/m², or less if those elements reacted in turn", "in cell 1 the thin contact has sheared, changed its structure or lost its order, as most atoms in its middle have left its crystal's sites, and the interface energy includes what that gained", "along (001) this ordered alloy is a stack of pure planes, and the search tried only three of each face's four endings, so which parent compound's layer meets the contact, and a surplus of up to a plane, may come from that limit or from only a slight preference", "the builds before hold a lanthanide's 4f shell in the core by pslibrary's PAW files with an added f projector; that projector was set by agreement with VASP, so a repeat in VASP isn't wholly independent"]}, "run_times": ["structure search with the learned potential PET-MAD, 3 runs (101 to 147 atoms): 617 to 836 s each on 16 vCPUs (AMD EPYC).", "r²SCAN relaxation in our DFT code (146 atoms): 782 s on 16 vCPUs (Intel Xeon).", "r²SCAN single point in our DFT code (146 atoms): 664 s on 60 vCPUs (Intel Xeon).", "r²SCAN relaxation of the bulk contact, strained and unstrained, in our DFT code (2 atoms): 47 s on 4 vCPUs (Intel Xeon)."]}